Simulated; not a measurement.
{"formula": "Cr4RhIr7", "space_group": "P-1", "property": "plasma frequency and Fermi velocity", "method": {"name": "r²SCAN", "program": "The DFT code and BoltzTraP2 26.3.1", "known_error": "In our tests on 28 metals, its plasma frequencies missed the measured ones by 13% in the median and were mostly too high, most of all in the magnets Fe and FeSn, at 1.7 and 2.6 times the measured."}, "notes": ["BoltzTraP2 interpolated the bands from 5442 irreducible k-points. The sums over the Fermi surface are at 300 K, without spin–orbit coupling. The plasma frequency is Drude's, unscreened. All electrons are taken to have one mean free path λ, which isn't calculated. Correlations that make electrons heavier are left out.", "These are the figures of the magnetic order that is given, and can change much with that order.", "The remaining notes are on the crystal's structure and ground state.", "r²SCAN puts the magnetic metals Cr, Fe and Co too low in energy beside many of their compounds, so one that has been made can seem unstable, most of all where that element is among its competing phases.", "r²SCAN can give a metal moments that are too large, or that the real one lacks, and can choose the wrong order.", "r²SCAN's large moments on Cr made several metals' volumes over 5% too large in our tests."], "caution": "The crystal's structure or ground state is in some doubt; see the notes after the results.", "values": {"plasma_frequency_eV": 3.56, "rms_fermi_velocity_1e5_m_per_s": 2.94, "resistivity_times_mean_free_path_1e-16_ohm_m2": 12.6, "lowest_plasma_frequency_eV": 2.99, "highest_plasma_frequency_eV": 4.07, "resistivity_times_mean_free_path_along_best_axis_1e-16_ohm_m2": 10.5, "resistivity_times_mean_free_path_along_worst_axis_1e-16_ohm_m2": 15.7, "spin_polarisation_of_current_percent": -3}, "structure": {"cell": {"a": 4.699, "b": 5.376, "c": 7.207, "alpha": 68.73, "beta": 77.63, "gamma": 90.2}, "sites": [["Cr", "2i", 0.2207, 0.3408, 0.3342], ["Cr", "2i", 0.2708, 0.9177, 0.6688], ["Rh", "1a", 0, 0, 0], ["Ir", "1c", 0, 0.5, 0], ["Ir", "2i", 0.2221, 0.8352, 0.341], ["Ir", "2i", 0.2815, 0.4183, 0.6632], ["Ir", "2i", 0.4949, 0.248, 0.0062]], "relaxed_in": "r²SCAN", "starting_structure": "a calculated one from the Alexandria database"}, "ground_state": {"method": "r²SCAN", "program": "dft", "energy_above_hull_meV_per_atom": 79, "magnetic_order": "ferrimagnetic", "kind_of_order_is_decided_in_this_method": false}, "notes_on_the_results": {"notes": ["The plasma frequency is 4.07 eV at 9° from b, 3.56 at 10° from a and 2.99 at 7° from the normal to the ab plane, with a root mean square of 3.56.", "The resistivity times λ is 10.5 × 10⁻¹⁶ Ω m² at 10° from b, 12.6 at 11° from a and 15.7 at 4° from the normal to the ab plane, with a harmonic mean of 12.6.", "The mean plasma frequency is 2.48 eV for the majority spin and 2.55 eV for the minority spin, which add in squares. In these sums the two spins have 0.36 and 0.41 states per eV and atom, with root-mean-square velocities of 3.00 and 2.88 × 10⁵ m/s. With one relaxation time, the current's spin polarisation is 3%, in favour of the minority spin.", "The remaining notes are on the crystal's structure and ground state.", "The magnetic order is undecided, since the lowest states are too close to rank with confidence."]}, "run_times": {"this_property": ["r²SCAN single point with band energies, 21 runs (12 atoms, 672 k-points, spin-polarised): from 46 s (bands at 495 k-points) to 85 s (bands at 494 k-points) on 16 vCPUs (AMD EPYC), summing to 23 min.", "BoltzTraP2, band interpolation and Boltzmann transport, 3 runs (12 atoms): from 7 s (17 bands, 242 irreducible k-points) to 17 s (18 bands, 1,850 irreducible k-points) on 4 vCPUs (Intel Xeon), summing to 33 s.", "BoltzTraP2, band interpolation and Boltzmann transport (12 atoms, 18 bands, 5,442 irreducible k-points): 76 s on 32 vCPUs (AMD EPYC).", "Together these used 6.9 vCPU-hours."]}}